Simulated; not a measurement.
{"formula": "WMnCo", "space_group": "Imma", "property": "optical response and colour of a metal", "method": {"name": "r²SCAN", "program": "dft", "known_error": "In our tests on 21 metals, its reflectance near 633 nm missed the measured one by 4 percentage points in the median, but by 19 to 28 in copper, TiN and AuAl₂, and in an earlier test by 38 in VN."}, "notes": ["The spectrum is that of independent particles, without local fields or spin–orbit coupling. The free electrons' damping isn't calculated, but taken as 0.1 eV. The transitions between bands are smeared by 0.1 eV, and their lifetimes, which would smooth peaks and dips, are left out.", "A reflectance is a flat surface's at normal incidence, and the colour is that of its mirror reflection in daylight. They and ε are means over polarisations. The film is free-standing and has that mean ε, and the sunlight is AM1.5G. The sphere is far smaller than the wavelength, and a value for a range is a mean over photon energy.", "These are the figures of the magnetic order that is given, and can change much with that order. The plasma energy and colour can be far off if the moments are false.", "The lowest plasmon is taken as the first energy at which ε₁ rises through zero with an ε₂ under 2, or under 5 if that zero is sharp. The strongest peak of energy loss can lie far higher. Over 8 eV ε₁ often grazes zero, so the plasmon can be many eV wide, and another zero could have counted. Its energy hasn't been tested against measurement.", "The remaining notes are on the crystal's structure and ground state.", "r²SCAN puts the magnetic metals Cr, Fe and Co too low in energy beside many of their compounds, so one that has been made can seem unstable, most of all where that element is among its competing phases.", "r²SCAN can give a metal moments that are too large, or that the real one lacks, and can choose the wrong order."], "structure": {"cell": {"a": 4.673, "b": 4.79, "c": 6.683}, "sites": [["W", "4e", 0, 0.25, 0.6281], ["Mn", "4c", 0.25, 0.25, 0.25], ["Co", "4a", 0, 0, 0]], "relaxed_in": "r²SCAN", "starting_structure": "a calculated one from the Alexandria database"}, "values": {"unscreened_plasma_energy_of_free_electrons_eV": 3.46, "least_unscreened_plasma_energy_over_polarisations_eV": 3.38, "polarisation_of_plasmon_and_onset": "none, as they are those of the mean ε", "lowest_plasmon_eV": 22.18, "interband_onset_eV": null, "reflectance_percent": {"450 nm": 59, "550 nm": 59, "633 nm": 59, "650 nm": 60}, "permittivity_at_633_nm": {"ε1": 2.3, "ε2": 30}, "interband_ε2": {"0.5 eV": 62, "0.75 eV": 58, "1 eV": 52, "1.25 eV": 48, "1.5 eV": 43, "2 eV": 30, "3 eV": 25, "5 eV": 12}, "colour_CIELAB": {"L*": 81, "a*": -1, "b*": 0, "C*": 1}, "sunlight_absorbed_by_an_opaque_piece_percent": 38, "daylight_through_a_10_nm_film_percent": 14, "width_of_hyperbolic_range_eV": 0.0, "absorption_of_a_small_sphere_in_water_um2_per_um3": {"400 to 700 nm": 9.0, "700 to 1350 nm": 3.0}, "mean_interband_ε2_from_800_to_2500_nm": 52}, "ground_state": {"method": "r²SCAN", "program": "dft", "energy_above_hull_meV_per_atom": 188, "magnetic_order": "antiferromagnetic"}, "notes_on_the_results": {"notes": ["The free electrons' plasma energy is 3.46 eV (3.4 along a, 3.5 along b and 3.5 along c). The mean ε₁ first rises through zero at 0.50 eV, but with an ε₂ of 71 that is too damped to count as a plasmon. The lowest zero that is sharp, or has little loss, is the plasmon at 22.18 eV.", "The mean ε₂ of the transitions between bands is already over 1 at 0.3 eV, the lowest energy that is looked at, so no onset is given. A clear window, in which it stays under 1 just above the plasmon, is looked for only where the plasmon lies under 5 eV.", "At 633 nm, by axis, ε is 6.6 + 29i along a, −0.98 + 31i along b and 1.3 + 31i along c. Depending on the polarisation, it reflects 57% along a, 61% along b and 60% along c, a contrast of 5 points by the unrounded values.", "The absorption of a small sphere of it in water has no strong, clear peak between 0.5 and 5 eV, but rises to 42 μm² per μm³ by 5 eV. The sphere's plasmon needs ε₁ near −3.5 and a small ε₂.", "From 2.44 eV to 3.17 eV, ε₁ is negative for one polarisation and positive for another, and that is the widest of several such stretches. But to count as hyperbolic it has to be larger in size than ε₂ in both, and no such range is 0.05 eV wide. Within that stretch it comes nearest at 2.60 eV, where ε is 2.2 + 30i along a, −2.1 + 28i along b and 0.04 + 27i along c.", "The remaining notes are on the crystal's structure and ground state.", "The crystal's relaxation began in space group Ima2 with 6 atoms in the primitive cell, and ended within 0.03 Å of the higher symmetry of space group Imma."]}, "run_times": {"this_property": ["r²SCAN single point with independent-particle optics (6 atoms, 1,152 k-points, 576-point k-mesh for the optics, 102 bands, k·p interpolation between the k-points, spin-polarised): 70 s on 16 vCPUs (AMD EPYC)."]}}